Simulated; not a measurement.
{"formula": "TiNb3O6", "space_group": "R-3", "property": "point defect", "of": {"defect": "O vacancy", "site": ["O", "18f", 0.0273, 0.2068, 0.6731]}, "method": {"name": "DD-RSH-CAM supercell at one k-point, with the atoms held where r²SCAN left them after a search in PBEsol, and corrected for its size", "program": "VASP 6.6.1, with our DFT code for the band gap and the permittivities, and pydefect 0.10.1 for the correction", "known_error": "Seven anion vacancies' levels were 0.2 eV from measured ones on average."}, "notes": ["Charges from +2 to −2 were calculated, in a supercell of 80 atoms whose images lie 10.3 Å apart. There, at one mean-value k-point, away from Γ, VASP relaxed eleven defect structures with PBEsol, and then, with r²SCAN, the best at each charge that the defect held. A relaxation stops, often at its first step in the second functional, once it is predicted to gain under 4 meV more in the first or 8 meV in the second, and that gain is counted. One that runs out of steps may have up to 50 meV left. The size correction (after Kumagai and Oba) uses a static permittivity of 17 to 25 by axis. Of two sites it is on the one that is lowest at a charge of 0, by 0.48 eV in PBEsol. Its other charges were started only there, and on another site its levels may differ.", "VASP then ran DD-RSH-CAM on three of the defect's structures and on the perfect cell, with the atoms held. Those are the states that were stable in r²SCAN or might become so, and the hybrid hasn't tested any other charge. The valence-band top is the perfect cell's highest level, moved by r²SCAN's step from its k-point to the true top, and the gap of 1.5 eV is DD-RSH-CAM's by our DFT code. DD-RSH-CAM's share of exact exchange falls from 100% at short range to 11% at long range, which is the inverse of the crystal's electronic permittivity, and is half way between at 0.4 Å. Where a band edge is made of d levels whose shell isn't full, DD-RSH-CAM's gap can be far too wide: by 1 to 3 eV in the monoxides from MnO to NiO (Liu et al., 2020, J. Phys.: Condens. Matter 32, 015502). In our tests it is 0.7 eV too wide in TiO₂, whose shell is empty, and in LiCoO₂, whose cobalt has no moment, it is 6.5 eV where HSE06 gives 4.2."], "caution": "Some of these results are doubtful; see the notes after them.", "structure": {"cell": {"a": 7.924, "c": 14.418}, "sites": [["Ti", "6c", 0, 0, 0.2264], ["Nb", "18f", 0.0215, 0.2172, 0.4222], ["O", "18f", 0.0273, 0.2068, 0.6731], ["O", "18f", 0.0759, 0.237, 0.1664]], "relaxed_in": "r²SCAN", "starting_structure": "a calculated one from the Materials Project"}, "values": {"host_band_gap_eV": 1.51, "stable_charges": null, "transition_levels": [{"charges": "+1/0", "above_valence_band_eV": null, "below_conduction_band_eV": null}]}, "ground_state": {"method": "r²SCAN", "program": "our DFT code", "energy_above_hull_meV_per_atom": 0, "magnetic_order": "none"}, "notes_on_the_results": {"notes": ["A charge of −2 isn't counted, since its last carriers are probably the band's own, which only so small a cell holds near the defect.", "As the Fermi level rises through the gap, the defect's charge seems to go from +1 to 0, then −2. (+1/0) isn't settled, and came out 0.42 eV above the valence-band top and 1.09 eV below the conduction-band bottom. (0/−2) isn't settled: at a charge of −1, its hole might trap itself in so polar a crystal, and no distortion that would trap it was calculated. Whatever that state's energy, the charges 0 and −2 cross 1.31 eV above the valence-band top and 0.20 eV below the conduction-band bottom. The charge of 0 may not be stable at all, since the state at a charge of −1 may lie lower.", "Counting from the valence-band top, the study from r²SCAN's energies, in HSE06's gap of 1.4 eV, has (+1/0) at 0.31 eV. That puts (+1/0) 1.05 eV below HSE06's conduction-band bottom.", "At a charge of 0, its 3 nearest Nb (at first 2.07 to 2.21 Å away) move about 0.05 Å inwards, and its nearest Ti (at first 2.12 Å away) moves about 0.05 Å outwards. At a charge of +1, with one unpaired electron and 66% of the atoms' spin on four Nb and one Ti, its 3 nearest Nb (at first 2.07 to 2.21 Å away) move by under 0.05 Å on average, and its nearest Ti (at first 2.12 Å away) moves about 0.1 Å outwards. At a charge of −2, its 3 nearest Nb (at first 2.07 to 2.21 Å away) move about 0.05 Å inwards, and its nearest Ti (at first 2.12 Å away) moves by under 0.05 Å on average.", "At a charge of −2 a carrier has a wide orbital, which in so small a cell gains up to 0.19 eV too much by exchange with itself, so it may be bound that much less.", "The remaining notes are on the crystal's structure and ground state.", "At its size, the gap in r²SCAN is typically 20 to 40% too narrow, by our tests, and can be under half the real one."]}, "run_times": {"this_property": ["Our DFT code, r²SCAN DFPT permittivity and Born charges with their ground state (20 atoms, 80 k-points, 80-point k-mesh for the density and further k-points of its own for the field's response): 21 s on 16 vCPUs (AMD EPYC).", "Our DFT code, RPA@r²SCAN dielectric matrix at one q-point with its ground state (20 atoms, 4 k-points, 1,090 empty bands, 150 eV screening cutoff): 23 s on 16 vCPUs (AMD EPYC).", "Our DFT code, DD-RSH-CAM single point (20 atoms, 4×4×4 k-mesh): 76 s on 16 vCPUs (AMD EPYC).", "Our DFT code, r²SCAN single point (20 atoms, 50 k-points): 8 s on 4 vCPUs (AMD EPYC).", "Our DFT code, HSE06 single point (20 atoms, 4×4×4 k-mesh): 51 s on 16 vCPUs (AMD EPYC).", "Our DFT code, r²SCAN single point with band energies (20 atoms, 80 k-points, bands at 4 k-points): 9 s on 4 vCPUs (AMD EPYC).", "Our DFT code, r²SCAN DFPT Γ-point phonons, permittivity and Born charges with their ground state (20 atoms, 80 k-points, 80-point k-mesh for the density and further k-points of its own for the field's response): 44 s on 16 vCPUs (AMD EPYC).", "pydefect, finite-size charge corrections, 13 runs: 2 to 4 s each on 4 vCPUs, summing to 32 s.", "Its runs, timed or not, include those on the perfect crystal, and the semilocal search for the defect's structures."]}}